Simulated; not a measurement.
{"formula": "K2CrSb2S6", "space_group": "C2/m", "property": "relaxed structure and formation energy", "method": {"name": "r²SCAN+rVV10", "program": "dft"}, "notes": ["A learned potential took the relaxation's first steps, and DFT finished it. No distortion of lower symmetry was looked for, except any that an order of spins or orbitals brings, so the crystal may be unstable against one.", "The values with spin–orbit coupling rest on a further run, with no atom moved and the spins started along c. All the others leave it out.", "The hull is built from a list of measured and predicted phases of these elements, in the same method. Most of those were relaxed by a learned potential and then loosely by DFT, which in a few left the potential's cell as it was.", "In our tests the cohesive energies of 22 transition metals missed by 0.4 eV per atom on average, and a compound carries its elements' errors in proportion.", "The states at the Fermi level are averaged over about 0.1 eV.", "A label such as S1 counts that element's sites, in the structure's order.", "Our list of phases has no other structure of this formula, so none was compared.", "Without a U, r²SCAN+rVV10 can turn an insulating sulfide or selenide with moments into a metal, as r²SCAN did GaV₄S₈ in our tests, though most such metals had no gap in HSE06 either.", "r²SCAN+rVV10 can give a metal moments that are too large, or that the real one lacks, and can choose the wrong order."], "caution": "Some of these results are doubtful; see the notes after them.", "values": {"formation_energy_eV_per_atom": -0.821, "energy_above_hull_meV_per_atom": 59, "cohesive_energy_eV_per_atom": 3.52, "band_gap_eV": 0.0, "states_at_fermi_level_per_eV_per_atom": 0.33, "unenhanced_sommerfeld_coefficient_mJ_per_K2_per_mol_of_atoms": 0.79, "density_g_per_cm3": 3.43, "volume_Å3_per_atom": 24.9, "magnetic_order": "ferromagnetic", "kind_of_order_is_decided_in_this_method": false, "net_moment_μB_per_formula_unit": 2.2, "formation_energy_with_spin_orbit_eV_per_atom": -0.815, "band_gap_with_spin_orbit_eV": 0.0, "states_at_fermi_level_with_spin_orbit_per_eV_per_atom": 0.35, "dimensions_of_bonding": 3, "is_polar": false, "nearest_neighbours_Å": {"Cr–S": 2.43, "Sb–S": 2.66, "K–S": 3.13}, "neighbours": {"K": "6 S (2 at 3.13, 2 at 3.17 and 2 at 3.19 Å)", "Cr": "6 S (2 at 2.43 and 4 at 2.44 Å) [CrS₆ octahedron]", "Sb": "6 S (2 at 2.66 and 4 at 2.70 Å) [SbS₆ octahedron, angles 79 to 96°]", "S1": "1 Cr at 2.43 Å, 2 Sb at 2.70 Å and 2 K at 3.13 Å", "S2": "1 Cr at 2.44 Å, 2 Sb at 2.66 and 2.70 Å and 2 K at 3.17 and 3.19 Å"}, "shortest_distances_of_other_pairs_Å": {"K–K": 3.68, "Cr–Sb": 3.71, "Sb–Sb": 3.73}, "lowest_mixture_of_other_formulas": [{"formula": "KSbS2", "space_group": "C2/c", "share_of_atoms": 0.582, "formation_energy_eV_per_atom": -0.869, "structure_is_from": "the Materials Project"}, {"formula": "KCr5S8", "space_group": "C2/m", "share_of_atoms": 0.255, "formation_energy_eV_per_atom": -1.159, "structure_is_from": "the Materials Project"}, {"formula": "K2Sb4S7", "space_group": "C2/c", "share_of_atoms": 0.118, "formation_energy_eV_per_atom": -0.669, "structure_is_from": "the Materials Project"}, {"formula": "S", "share_of_atoms": 0.045}], "energy_above_that_mixture_meV_per_atom": 59}, "structure": {"cell": {"a": 6.611, "b": 11.145, "c": 7.783, "beta": 107.22}, "sites": [["K", "4g", 0, 0.1769, 0], ["Cr", "2c", 0, 0, 0.5], ["Sb", "4h", 0, 0.3325, 0.5], ["S", "4i", 0.2308, 0, 0.3086], ["S", "8j", 0.2199, 0.1523, 0.6914]], "relaxed_in": "r²SCAN+rVV10", "before_relaxation": {"source": "a calculated one from the Alexandria database", "space_group": "C2/m", "cell": {"a": 6.71, "b": 11.271, "c": 7.875, "beta": 107.25}, "sites": [["K", "4g", 0, 0.1756, 0], ["Cr", "2c", 0, 0, 0.5], ["Sb", "4h", 0, 0.3326, 0.5], ["S", "4i", 0.2271, 0, 0.3127], ["S", "8j", 0.2163, 0.1516, 0.687]]}}, "notes_on_the_results": {"notes": ["Through its 6 S, Cr shares edges with 6 Sb. Through its 6 S, Sb shares edges with 3 Cr and 3 Sb. That count leaves out K.", "The formation energy is relative to bcc K, antiferromagnetic bcc Cr, rhombohedral Sb and orthorhombic S₈.", "The magnetic order is undecided, since the lowest states are too close to rank with confidence.", "Its Fermi level lies about 0.4 eV below a gap of about 0.8 eV, with 1 hole between them for every 11 atoms."], "on_the_method": {"known_error": "On compounds with a large volume per atom in our tests, it missed measured formation enthalpies by 0.06 eV per atom and volumes by 1.7% on average. Its competing phases and elements may have used any of our builds. Put on one zero, their energies agreed within 0.13 meV per atom in nine of ten, but about one magnetic run in fifty ended in another state."}}, "run_times": {"relaxation_and_ground_state": ["The learned potential PET-OMat, first guess at the structure, which DFT may not use (11 atoms): 7 s on 4 vCPUs (Intel Xeon).", "r²SCAN+rVV10 single point (11 atoms, 32 k-points, spin-polarised): 18 s on 4 vCPUs (Intel Xeon).", "r²SCAN+rVV10 single point, 14 runs: from 6 s (11 atoms, 160 k-points, spin-polarised, light settings) to 51 s (22 atoms, 192 k-points, spin-polarised) on 16 vCPUs, summing to 5.0 min.", "r²SCAN+rVV10 relaxation (11 atoms, 180 k-points, spin-polarised, 5 steps): 31 s on 16 vCPUs (Intel Xeon).", "r²SCAN+rVV10 single point with band energies, 2 runs (11 atoms, 384 k-points, spin-polarised): 19 s (bands at 227 k-points) and 30 s (bands at 13 k-points) on 16 vCPUs.", "r²SCAN+rVV10 single point with density of states (11 atoms, 63 k-points, 504-point k-mesh for the density of states, spin-polarised): 30 s on 16 vCPUs (Intel Xeon).", "r²SCAN+rVV10+SOC single point with density of states (11 atoms, 63 k-points, 504-point k-mesh for the density of states): 58 s on 16 vCPUs (Intel Xeon).", "Together these used 2.1 vCPU-hours."]}}